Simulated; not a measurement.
{"formula": "CaZnSb2", "space_group": "I4/mmm", "property": "Bader charges", "method": {"name": "r²SCAN+rVV10, with Bader's analysis of the density", "program": "our DFT code", "known_error": "In our tests on over 100 crystals, our DFT code's and VASP's mean charges of an element differed by 0.01 e in the median, and by about 0.3 e at most, in perchlorates, where our DFT code's match a calculation with all the electrons."}, "notes": ["Sites are numbered by element in the order of the structure's list, and are given only where an element's atoms differ by 0.05 e or more.", "A Bader charge is not an oxidation state: in a salt it's usually smaller, and in an alloy it also counts how the atoms share the space.", "Our own script averages the atoms' charges, and gives any maximum of the density on a bond between two like atoms of a non-metal or metalloid to those atoms.", "Electrons between the atoms, as in an electride, count as an atom's unless the density has a maximum there.", "The values leave out spin–orbit coupling."], "structure": {"cell": {"a": 4.295, "c": 21.971}, "sites": [["Ca", "4e", 0, 0, 0.1137], ["Zn", "4d", 0, 0.5, 0.25], ["Sb", "4c", 0, 0.5, 0], ["Sb", "4e", 0, 0, 0.328]], "relaxed_in": "r²SCAN+rVV10", "starting_structure": "a calculated one, made by putting other elements into a structure from the Materials Project or the Crystallography Open Database and relaxing it with the learned potential PET-OMat"}, "values": {"mean_charges_e": {"Ca": 1.4, "Zn": 0.28, "Sb": -0.84}, "charges_of_unlike_sites_e": {"Sb1": -0.63, "Sb2": -1.05}, "mean_basin_volumes_Å3": {"Ca": 14.8, "Zn": 16.6, "Sb": 35.0}}, "ground_state": {"method": "r²SCAN+rVV10", "program": "our DFT code", "energy_above_hull_meV_per_atom": 22, "magnetic_order": "none"}, "run_times": {"this_property": ["Our DFT code, r²SCAN+rVV10 single point with Bader charges (8 atoms, 512 k-points): 28 s on 4 vCPUs (AMD EPYC)."]}}